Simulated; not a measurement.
{"formula": "In4Se5S", "space_group": "C2/m", "property": "surface energy and work function", "of": {"face": "(1 0 0)", "termination": "InSe, with Se at 0.15 Å beneath it as cut"}, "method": {"name": "r²SCAN+rVV10 on a slab", "program": "dft", "known_error": "In our r²SCAN tests, work functions were 0.2 eV too low on average and up to 0.7 (37 faces of 16 crystals), and five elements' mean surface energies within 21% of measurement; compounds' are untested."}, "notes": ["The surface stress is rough: in our test on one face of a metal, it went from 0.8 to 1.9 N/m with the mesh and the thickness.", "The cut breaks 6.5 In–Se (2.83 Å) bonds per nm², for the two new faces together.", "The slab is bare and stoichiometric. A learned potential (PET-OMat) chose its cut and starting positions, from which r²SCAN+rVV10 relaxed it, with its middle held. A reconstruction may have been missed, and no other thickness was tried."], "caution": "Some of these results are doubtful; see the notes after them.", "values": {"surface_energy_J_per_m2": 0.29, "work_function_eV": null, "tensile_surface_stress_averaged_over_directions_N_per_m": 0.1, "outer_atoms_move_out_from_slab_middle_A": {"Se": 0.06, "In": -0.25}}, "structure": {"cell": {"a": 16.922, "b": 3.912, "c": 7.914, "beta": 106.48}, "sites": [["In", "4i", 0.1716, 0, 0.6199], ["In", "4i", 0.4952, 0, 0.2397], ["Se", "2a", 0, 0, 0], ["Se", "4i", 0.3334, 0, 0.1505], ["Se", "4i", 0.3399, 0, 0.6305], ["S", "2c", 0, 0, 0.5]], "relaxed_in": "r²SCAN+rVV10", "starting_structure": "a calculated one from the Alexandria database", "slab": {"atoms": 20, "thickness_A": 16.2, "surface_cell": {"a": 3.91, "b": 7.91, "gamma": 90.0}}}, "ground_state": {"method": "r²SCAN+rVV10", "program": "dft", "energy_above_hull_meV_per_atom": 65, "magnetic_order": "none"}, "notes_on_the_results": {"notes": ["The crystal has next to no gap, but the slab has one of 0.51 eV, and its Fermi level is taken at the middle of that. So its levels are unreliable, and aren't given as values.", "The atoms of so soft a crystal can stay where the learned potential left them, with forces under the limit, so the outer atoms' moves are unsure.", "The remaining notes are on the crystal's structure and ground state.", "The ground state's bands, in r²SCAN+rVV10, touch or overlap only slightly, and that functional can close a real gap."]}, "run_times": {"this_property": ["The learned potential PET-OMat, first guess at the structure, which DFT may not use (10 atoms): 8 s on 4 vCPUs (AMD EPYC).", "The learned potential PET-OMat, screening and relaxations of candidate slabs, 4 runs (at most 112 atoms): from 30 s (1 face) to 6.3 min (16 faces) on 16 vCPUs (AMD EPYC), summing to 11 min.", "r²SCAN+rVV10 relaxation in a fixed cell (20 atoms, 50 k-points, cell with vacuum, 5 steps): 91 s on 4 vCPUs (Intel Xeon 6975P-C).", "r²SCAN+rVV10 relaxation in a fixed cell, 2 runs (cell with vacuum): 7 s (40 atoms, 30 k-points, 7 steps) and 12 s (80 atoms, 10 k-points, 8 steps) on one H100 GPU.", "r²SCAN+rVV10 single point, 2 runs: 71 s (20 atoms, 98 k-points, cell with vacuum) and 2.3 min (10 atoms, 784 k-points) on 4 vCPUs (Intel Xeon).", "r²SCAN+rVV10 single point, 3 runs: from 4 s (20 atoms, 504 k-points) to 5 s (20 atoms, 441 k-points) on one H100 GPU, summing to 15 s.", "r²SCAN+rVV10 single point (80 atoms, 21 k-points, cell with vacuum): 2.7 min on 16 vCPUs (AMD EPYC).", "r²SCAN+rVV10 single point with band energies (20 atoms, 98 k-points, bands at 26 k-points, cell with vacuum): 4 s on one H100 GPU.", "r²SCAN+rVV10 single point with band energies, 2 runs (cell with vacuum): 2.3 min (40 atoms, 56 k-points, bands at 21 k-points) and 6.4 min (80 atoms, 21 k-points, bands at 11 k-points) on 16 vCPUs (Intel Xeon).", "Together these used 6.2 vCPU-hours and 38 s of an H100.", "These runs were for 3 cuts of its faces together."]}}